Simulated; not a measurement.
{"formula": "Ta4WGeB2", "space_group": "I4/mcm", "property": "relaxed structure and formation energy", "method": {"name": "r²SCAN", "program": "our DFT code", "known_error": "On alloys and other crystals with few anions or none in our tests, it missed measured formation enthalpies by 0.05 eV per atom and volumes by 1.5% on average. Its competing phases and elements may have used any of our builds. Put on one zero, their energies agreed within 0.13 meV per atom in nine of ten, but about one magnetic run in fifty ended in another state."}, "notes": ["A learned potential took the relaxation's first steps, and DFT finished it. No distortion of lower symmetry was looked for, except any that an order of spins or orbitals brings, so the crystal may be unstable against one.", "The values with spin–orbit coupling rest on a further run, with no atom moved. All the others leave it out. In our tests on six compounds, our DFT code and VASP differed by 0.01 eV per atom on average in the coupling's effect on the formation energy.", "The hull is built from a list of measured and predicted phases of these elements, in the same method. Most of those were relaxed by a learned potential and then loosely by DFT, which in a few left the potential's cell as it was.", "In our tests the cohesive energies of 22 transition metals missed by 0.4 eV per atom on average, and a compound carries its elements' errors in proportion.", "The states at the Fermi level are averaged over about 0.1 eV.", "Our list of phases has no other structure of this formula, so none was compared."], "structure": {"cell": {"a": 6.185, "c": 11.596}, "sites": [["Ta", "16l", 0.166, 0.666, 0.1378], ["W", "4c", 0, 0, 0], ["Ge", "4a", 0, 0, 0.25], ["B", "8h", 0.3786, 0.8786, 0]], "relaxed_in": "r²SCAN", "before_relaxation": {"source": "a calculated one, made by putting other elements into a structure from the Materials Project or the Crystallography Open Database and relaxing it with the learned potential PET-OMat", "space_group": "I4/mcm", "cell": {"a": 6.21, "c": 11.701}, "sites": [["Ta", "16l", 0.1669, 0.6669, 0.1362], ["W", "4c", 0, 0, 0], ["Ge", "4a", 0, 0, 0.25], ["B", "8h", 0.3792, 0.8792, 0]]}}, "values": {"formation_energy_eV_per_atom": -0.655, "energy_above_hull_meV_per_atom": 0, "cohesive_energy_eV_per_atom": 7.66, "band_gap_eV": 0.0, "states_at_fermi_level_per_eV_per_atom": 0.22, "unenhanced_sommerfeld_coefficient_mJ_per_K2_per_mol_of_atoms": 0.51, "density_g_per_cm3": 15.0, "volume_Å3_per_atom": 13.86, "magnetic_order": "none", "formation_energy_with_spin_orbit_eV_per_atom": -0.665, "band_gap_with_spin_orbit_eV": 0.0, "states_at_fermi_level_with_spin_orbit_per_eV_per_atom": 0.18, "dimensions_of_bonding": 3, "is_polar": false, "nearest_neighbours_Å": {"B–B": 2.12, "Ta–B": 2.41, "W–B": 2.46, "Ta–Ge": 2.65}, "neighbours": {"Ta": "3 B (2 at 2.41 and 1 at 2.45 Å), 2 Ge at 2.65 Å, 2 W at 2.81 Å and 9 Ta at 2.90 to 3.31 Å", "W": "4 B at 2.46 Å, 8 Ta at 2.81 Å and 2 Ge at 2.90 Å", "Ge": "8 Ta at 2.65 Å and 2 W at 2.90 Å", "B": "1 B at 2.12 Å, 6 Ta (4 at 2.41 and 2 at 2.45 Å) and 2 W at 2.46 Å"}, "lowest_mixture_of_other_formulas": [{"formula": "Ta2WB2", "space_group": "P4/mbm", "share_of_atoms": 0.489, "formation_energy_eV_per_atom": -0.732, "structure_is_by_analogy": true}, {"formula": "Ta5Ge3", "space_group": "I4/mcm", "share_of_atoms": 0.261, "formation_energy_eV_per_atom": -0.418, "structure_is_from": "our own calculations"}, {"formula": "Ta5GeB2", "space_group": "I4/mcm", "share_of_atoms": 0.217, "formation_energy_eV_per_atom": -0.659, "structure_is_from": "the Materials Project"}, {"formula": "TaW5", "space_group": "Cmmm", "share_of_atoms": 0.033, "formation_energy_eV_per_atom": -0.076, "structure_is_from": "Alexandria"}], "energy_above_that_mixture_meV_per_atom": -42}, "notes_on_the_results": {"notes": ["The formation energy is relative to bcc Ta, bcc W, diamond Ge and α-rhombohedral B.", "No lower state came from starting with parallel spins.", "Its electrons could fill whole bands, but these overlap the next by at least 0.77 eV."]}, "run_times": {"relaxation_and_ground_state": ["The learned potential PET-MAD, first guess at the structure, which DFT may not use (16 atoms): 10 s on 4 vCPUs (AMD EPYC).", "Our DFT code, r²SCAN single point, 5 runs (16 atoms): from 8 s (147 k-points, light settings) to 43 s (147 k-points, spin-polarised, light settings) on 4 vCPUs, summing to 95 s.", "Our DFT code, r²SCAN relaxation (16 atoms, 200 k-points, 4 steps): 19 s on 4 vCPUs (Intel Xeon 6975P-C).", "Our DFT code, r²SCAN single point with band energies (16 atoms, 200 k-points, bands at 112 k-points): 58 s on 4 vCPUs (Intel Xeon).", "Our DFT code, r²SCAN single point with density of states (16 atoms, 5×5×5 k-mesh, 10×10×10 k-mesh for the density of states): 31 s on 4 vCPUs (Intel Xeon Platinum 8488C).", "Our DFT code, r²SCAN+SOC single point with density of states (16 atoms, 5×5×5 k-mesh, 10×10×10 k-mesh for the density of states): 69 s on 4 vCPUs (Intel Xeon 6975P-C).", "Together these used 19 vCPU-minutes."]}}